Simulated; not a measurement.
{"formula": "YbMg2FeH8", "space_group": "P-3m1", "property": "band gap", "method": {"name": "HSE06, without phonons or spin–orbit coupling, but for the values that name the coupling", "program": "dft", "known_error": "In our tests on two compounds of divalent ytterbium, HSE06's gap without spin–orbit coupling was 0.3 and 0.85 eV narrower than the measured one."}, "notes": ["If this gap lies between the filled and the empty d levels of Fe, HSE06 may overstate it, since in pyrite it sets such levels over 1 eV farther apart than GW does (Zhang and Jiang, 2021, Front. Chem. 9, 747972).", "The change that spin–orbit coupling makes to the gap is from HSE06 made self-consistent with it.", "HSE06 puts ytterbium's filled 4f levels too high, so a gap that starts from them is too narrow, and far too narrow with the coupling.", "The remaining notes are on the crystal's structure and ground state.", "r²SCAN binds trivalent Yb too weakly, by about 0.6 eV for each Yb atom beyond its usual error, and divalent YbCl₂ by 0.4, in our tests against measurement."], "caution": "The crystal's structure or ground state is in some doubt; see the notes after the results.", "values": {"band_gap_eV": 1.8, "gap_type": "indirect", "valence_top_at": "A", "conduction_bottom_at": "M", "least_direct_gap_eV": 2.11, "least_direct_gap_at": "M", "band_gap_with_spin_orbit_eV": 1.34, "least_direct_gap_with_spin_orbit_eV": 1.5}, "structure": {"cell": {"a": 4.406, "c": 6.086}, "sites": [["Yb", "1a", 0, 0, 0], ["Mg", "2d", "1/3", "2/3", 0.3677], ["Fe", "1b", 0, 0, 0.5], ["H", "2d", "1/3", "2/3", 0.0562], ["H", "6i", 0.162, 0.838, 0.656]], "relaxed_in": "r²SCAN", "starting_structure": "a calculated one from the Alexandria database"}, "ground_state": {"method": "r²SCAN", "program": "dft", "energy_above_hull_meV_per_atom": 15, "band_gap_eV": 0.0, "band_gap_with_spin_orbit_eV": 0.0, "magnetic_order": "none"}, "notes_on_the_results": {"notes": ["The structure was relaxed as a metal's, since r²SCAN leaves it no gap.", "The remaining notes are on the crystal's structure and ground state.", "r²SCAN puts ytterbium's filled 4f states too high, which often closes a gap. In that functional the crystal's electrons nearly fill whole bands, so the real one may well be a semiconductor.", "Spin–orbit coupling takes the ground state's density of states at the Fermi level from 0.09 to 1.23 per eV per atom. So large a change may come from a sharp peak, and is then unreliable."]}, "run_times": {"this_property": ["HSE06 single point with band energies (12 atoms, 144 k-points, bands at 1 k-point): 30 s on 16 vCPUs (Intel Xeon).", "HSE06+SOC single point (12 atoms, 144 k-points): 3.2 min on 16 vCPUs (Intel Xeon).", "Together these used 59 vCPU-minutes."]}}